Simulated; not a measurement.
{"property": "capture of carriers at a defect's level", "host": "Hf₀.₅Zr₀.₅O₂ in hafnia's polar orthorhombic form, with Hf and Zr in alternate (001) planes", "formula": "HfZrO4", "space_group": "Pc", "defect": "Ga on a site of Hf next to an interstitial H", "symbol": "Ga_Hf–H_i", "level": "(+1/0)", "series": ["Capture at the levels of Ga_Hf–H_i in Hf₀.₅Zr₀.₅O₂ in hafnia's polar orthorhombic form, with Hf and Zr in alternate (001) planes", "Capture at the (+1/0) level of Ga_Hf in Hf₀.₅Zr₀.₅O₂ in hafnia's polar orthorhombic form, with Hf and Zr in alternate (001) planes, alone and with a neighbouring defect", "Capture at the (+1/0) level of H_i in Hf₀.₅Zr₀.₅O₂ in hafnia's polar orthorhombic form, with Hf and Zr in alternate (001) planes, alone and with a neighbouring defect"], "method": "Every value is calculated by DFT, and not measured, in our plane-wave PAW DFT code. Each is under its method's name: the screened hybrid HSE06; DD-r²SCAN, which is r²SCAN with a share of 1/ε∞ = 0.205 of unscreened exact exchange; the middle-range hybrid HISS; or plain r²SCAN, whose gap is too narrow. The cell has 144 sites, on r²SCAN's lattice, with one mean-value k-point and smooth cutoffs centred on 510 eV (HSE06 and HISS) and 540 eV (DD-r²SCAN and r²SCAN). Each charge's start came from a search of many sites, shapes and spins in r²SCAN and HSE06, on an earlier build. HSE06 relaxed those starts. To find two states that a downhill path joins, one charge's structure is then given the other charge and relaxed. Each method relaxed both states at those spins, and followed each along the line through the minima, with closed shells kept unpolarised. Lower electronic states were searched for at both minima's structures, and not at the other points. The points take a looser SCF tolerance than the default, which moved a test's energy by under 0.2 meV. Where the carrier leaves its orbital on the defect, the difference of the two curves is extended as a straight line. Levels have Kumagai and Oba's correction (Phys. Rev. B 89, 195205), and count from that method's own band edges. The ions beyond the cell are added, as a second vibration that a point charge displaces, to the relaxation energies, Huang–Rhys factors, light, barriers and cross-sections. Cross-sections follow Alkauskas, Yan and Van de Walle (Phys. Rev. B 90, 075202), on each method's anharmonic curves. All take HSE06's electron–phonon coupling with the bands within 26 meV of the edge, uncorrected for the cell's charge, and a point charge's Sommerfeld factor at HSE06's harmonic mean mass. That analysis is by our own code. There is no spin–orbit coupling, dispersion term, vibrational entropy or narrowing of the gap by vibrations.", "lab_check": {"result": "This kind missed most of the marks that were set before it was compared with measurements. Only its levels passed. The figures are HSE06's, mostly for Si, Ge and GaN, and no gate oxide or silicon nitride was checked.", "levels": "Passed in HSE06 and DD-r²SCAN, and missed in the other two. 55 of 57 were found, and missed by 0.13 eV on average (10% of the gap), and by up to 0.67. DD-r²SCAN's missed by 0.13, HISS's by 0.18 and r²SCAN's by 0.28. Differences within a host missed by 0.14 eV, which is 90% of their mean size, though those over 0.2 eV had the right sign in 93% of pairs. The only three in oxides (Ga₂O₃ and ZnO) were all about 0.4 eV too shallow (34 to 71% of their depth). HSE06's gaps of GaN and AlN are 8% too narrow, and the other hybrids' 5 to 16% too wide. Oxides' gaps may be further off.", "relaxation_energies": "Missed. 20 were too large by 0.17 eV on average (53% of the measured mean), as an offset and not a factor, and the other hybrids' were larger still. In GaN about 0.07 eV of that comes from how the measured ones are defined. Changes within a host were good to 28%, and those over 0.1 eV had the right sign in 96% of pairs. Ten phonon energies were 37% too low, largely as they leave out the ions beyond the cell.", "light": "Missed. All 16 energies were too low, by 0.45 eV on average (17%; DD-r²SCAN's missed by 12% and HISS's by 11%) and by up to 1.3 in ZnO, though changes over 0.2 eV within a host all had the right sign. Ten widths in GaN were within 11% on average, but their order was unreliable.", "cross_sections": "Missed badly. 30 of 44 got a value. The 16 that release under three times their relaxation energy were off by a median factor of 10, and by up to 10⁵. The other 14 were off by a median factor of about 6,000, and by up to 10¹⁰ or more, nearly all too low, as were all 7 at attractive centres.", "barriers": "Missed. The cross-sections' own had a value for only 11, which missed by 0.02 eV on average, or as much as their size. Of the 16 classical barriers on the curves, 8 were under 0.1 eV, and the rest were 0.12 to 2.3 eV. So a high barrier or a small cross-section here doesn't show that the real capture is slow."}, "known_error": "A random sample, of 69 levels of 25 defects, was repeated in HSE06 in a cell about twice as large, at one k-point. In gaps over 2 eV the levels moved by 0.3% of the gap on average, the relaxation energies by 1.5% of their mean and the barriers by 5% of theirs. In narrower gaps those were 1.3%, 7% and 27%, the last mostly in a few cases. Cross-sections typically moved under twofold, but at worst by over 10⁵ (in Ge). By the later, fuller set of those repeats, about one in nine distances between the minima, and one in seven Huang–Rhys factors, moved by 10% or more. Searching 26 crossings in all coordinates changed their barriers by about 20% of their mean, and lowered 5 by over 0.1 eV. In a small cell, VASP's HSE06 repeated 172 sums of the two relaxation energies to 0.3% of their mean in the wider gaps, and to 0.5% in the narrower. In one more it ended in another electronic state, and was 55% higher. A barrier that rests on an extended curve is rough. Searching 61 defects again, with three times the random moves, found a lower state at 7 of their 183 stable charges (4%).", "definitions": "Q is the mass-weighted distance along the straight line from the higher charge's minimum (x = 0) to the lower's (x = 1). A charge's relaxation energy is its energy at the other's structure above its own minimum. Its phonon energy is from the cell's curvature along Q about that minimum, and its Huang–Rhys factor counts the phonons in its relaxation. A barrier on the curves is the least classical energy at which the two states meet, with the carrier at its band's edge. Tunnelling or a crossing off the line can make a real activation energy far lower, and a repulsive centre's field adds to it. Marcus's is (released − λ)²/4λ, for the mean relaxation energy λ, where the two are within twofold. A capture is inverted if it releases more than the final charge's relaxation energy. Light's energies are vertical ones, between the level and that band's edge. They're given where they lie in the gap and both charges keep the carrier on the defect, and don't show that it glows. A width is at half height, for a Gaussian. It takes one vibration along the line for all those in the cell, and so is narrower than they would give wherever soft and stiff ones both take part. A cross-section is for direct capture by many phonons alone, into one final structure, and is the coefficient over √(3kT/m), with the density-of-states mass. It leaves out capture through excited or hydrogen-like states, other vibrations, Auger capture and light, so a real one can be far larger. The carrier is taken to be in its band, though many oxides trap holes by themselves. A host's atom between the sites, with an empty site beside it, has sometimes just swung aside by about 1 Å, with its bonds whole. A small v is a vacancy.", "notes_with_values_in_HSE06_unless_they_name_another_method": ["In this host HSE06 traps a hole with no defect, about 0.35 eV from its band's edge. So a defect binds one only by as much as its level is deeper than that.", "Some of these results are doubtful; see the notes after them."], "band_gap_eV": {"HSE06": 5.62, "DD-r²SCAN": 6.33, "HISS": 6.49, "r²SCAN": 4.47}, "level_above_valence_band_eV": {"HSE06": 0.57, "DD-r²SCAN": 0.93, "HISS": 1.05, "r²SCAN": -0.07}, "distance_between_the_minima_u½Å": {"HSE06": 3.72, "DD-r²SCAN": 3.72, "HISS": 3.52, "r²SCAN": 3.1}, "longest_move_of_an_atom_Å": {"HSE06": 0.34, "DD-r²SCAN": 0.3, "HISS": 0.25, "r²SCAN": 0.25}, "part_of_each_relaxation_energy_from_ions_beyond_the_cell_eV": 0.29, "states": [{"charge": 1, "net_spin_μB": 1, "structure_in_HSE06": "One Ga lies 0.37 Å from a 7-fold site of Hf, with 6 O at 1.92 to 2.50 Å and 1 H at 2.15 Å. One H lies between the sites, with 1 O at 0.97 Å. Those two atoms are 2.15 Å apart.", "relaxation_is_a_rough_one_from_an_extended_curve_in": "HSE06, DD-r²SCAN, HISS and r²SCAN", "relaxation_energy_eV": {"HSE06": 1.12, "DD-r²SCAN": 1.23, "HISS": 1.46, "r²SCAN": 1.01}, "phonon_energy_meV": {"HSE06": 26, "DD-r²SCAN": 26, "HISS": 28, "r²SCAN": 21}, "Huang_Rhys_factor": {"HSE06": 36.0, "DD-r²SCAN": 40.0, "HISS": 45.0, "r²SCAN": 37.0}}, {"charge": 0, "net_spin_μB": 0, "structure_in_HSE06": "One H lies between the sites, with 1 O at 0.97 Å. Those two atoms are 2.21 Å apart.", "relaxation_energy_eV": {"HSE06": 1.74, "DD-r²SCAN": 1.67, "HISS": 1.57, "r²SCAN": 1.31}, "phonon_energy_meV": {"HSE06": 33, "DD-r²SCAN": 32, "HISS": 31, "r²SCAN": 32}, "Huang_Rhys_factor": {"HSE06": 47.0, "DD-r²SCAN": 46.0, "HISS": 44.0, "r²SCAN": 35.0}}], "electron_capture": {"reaction": "Ga_Hf–H_i(+1) + e⁻ → Ga_Hf–H_i(0)", "centre": "attractive", "energy_released_eV": {"HSE06": 5.05, "DD-r²SCAN": 5.41, "HISS": 5.44, "r²SCAN": 4.53}, "barrier_on_the_curves_eV": {"HISS": "over 2.5"}, "Marcus's_barrier_eV": {"HSE06": 2.29, "DD-r²SCAN": "over 2.5", "HISS": "over 2.5", "r²SCAN": 2.45}, "emitted_light_eV": {"HSE06": 3.31, "DD-r²SCAN": 3.73, "HISS": 3.88, "r²SCAN": 3.22}, "its_width_at_0_K_eV": {"HSE06": 0.63, "DD-r²SCAN": 0.6, "HISS": 0.57, "r²SCAN": 0.59}, "doubts_on_the_cross_section": "An attractive centre often captures much faster through its hydrogen-like states.", "direct_multiphonon_cross_section_at_300_K_cm²": {"HSE06": "under 1e-24", "DD-r²SCAN": "under 1e-24", "HISS": "under 1e-24", "r²SCAN": "under 1e-24"}, "in_HSE06": {"coupling_eV_per_u½Å": 0.018, "coupling_taken_at": "Ga_Hf–H_i(+1)", "Sommerfeld_factor_at_300_K": 9.2}}, "hole_capture": {"reaction": "Ga_Hf–H_i(0) + h⁺ → Ga_Hf–H_i(+1)", "centre": "neutral", "energy_released_eV": {"HSE06": 0.57, "DD-r²SCAN": 0.93, "HISS": 1.05, "r²SCAN": -0.07}, "barrier_rests_on_an_extended_curve_in": "HSE06, DD-r²SCAN, HISS and r²SCAN", "barrier_on_the_curves_eV": {"DD-r²SCAN": 0.03, "HISS": 0.03}, "Marcus's_barrier_eV": {"HSE06": 0.13, "DD-r²SCAN": 0.05, "HISS": 0.04, "r²SCAN": 0.32}, "absorbed_light_that_frees_the_carrier_eV": {"HSE06": 2.31, "DD-r²SCAN": 2.6, "HISS": 2.62, "r²SCAN": 1.24}, "direct_multiphonon_cross_section_at_300_K_cm²": {"HSE06": 1.2e-15, "DD-r²SCAN": 1.4e-14, "HISS": 7.9e-15, "r²SCAN": 1.4e-19}, "its_range_among_the_hybrids_in_decades": 1.1, "in_HSE06": {"coupling_eV_per_u½Å": 0.027, "coupling_taken_at": "Ga_Hf–H_i(+1)", "Sommerfeld_factor_at_300_K": 1.0, "coefficient_at_300_K_cm³_per_s": 9.1e-09, "cross_section_cm²": {"150 K": 5.1e-16, "450 K": 2e-15}, "its_activation_energy_near_300_K_eV": 0.03}}, "agreement_between_methods": {"the_level_lies": {"in the gap's lower half": "HSE06, DD-r²SCAN and HISS", "outside the gap": "r²SCAN"}, "the_lower_barrier_on_the_curves_is": {"the hole's": "HSE06, DD-r²SCAN, HISS and r²SCAN"}, "the_electron's_capture_is": {"inverted": "HSE06, DD-r²SCAN, HISS and r²SCAN"}, "the_hole's_capture_is": {"not inverted": "HSE06, DD-r²SCAN, HISS and r²SCAN"}, "range_of_λ_among_the_hybrids_as_percent_of_its_mean": 6}, "atoms_in_HSE06": {"orbital_that_takes_the_carrier": "By Löwdin's projections at x = 0.5 and one k-point, which can make like atoms differ, it has 45% on O8 (mostly p) and 32% on O10 (mostly p), and 9% on the half of the atoms that is furthest from the defect.", "bonds_and_near_distances_that_change_most_Å_from_+1_to_0": ["O8–Ga1 2.496 → 1.999", "O8–O10 2.27 → 2.70", "Hf1–H1 2.720 → 2.549", "Hf1–O1 2.514 → 2.372", "O4–Ga1 1.926 → 2.053", "O11–Zr3 2.230 → 2.337", "O10–Zr4 2.240 → 2.146"], "columns": "atom | place at x = 0, in Å from the defect's middle | move to x = 1, in Å | moments at x = 0 and 1, in μB | Bader charges likewise", "nearest_atoms": ["Ga1 | 0.74 0.39 0.68 | 0.12 -0.13 -0.06 | 0.01 0.00 | 2.03 2.04", "H1 | -0.74 -0.39 -0.68 | -0.18 -0.03 0.17 | 0.00 0.00 | 0.59 0.60", "O1 | -0.16 -1.09 -0.33 | -0.14 -0.05 0.04 | 0.01 0.00 | -1.31 -1.33", "O2 | -1.18 1.34 -1.01 | -0.01 0.01 -0.02 | 0.00 0.00 | -1.35 -1.35", "O3 | 1.17 -0.77 2.15 | -0.03 0.01 0.11 | 0.01 0.00 | -1.35 -1.35", "O5 | 1.89 1.63 1.71 | 0.01 -0.03 -0.01 | 0.00 0.00 | -1.37 -1.37", "O7 | -2.91 -0.76 -0.38 | -0.02 0.00 0.00 | 0.00 0.00 | -1.39 -1.39", "Zr1 | -2.46 0.30 -2.23 | 0.00 0.00 -0.01 | 0.00 0.00 | 2.72 2.72", "O9 | -1.49 -1.40 -2.88 | -0.03 -0.01 -0.01 | 0.00 0.00 | -1.37 -1.37", "Hf1 | -2.13 -2.44 0.44 | 0.00 -0.01 0.00 | 0.00 0.00 | 2.77 2.77", "Zr2 | 0.28 -2.42 -2.23 | -0.03 0.00 0.01 | 0.00 0.00 | 2.74 2.74", "Zr3 | 2.90 0.28 -2.21 | -0.06 -0.03 0.09 | 0.00 0.00 | 2.75 2.75", "O11 | 4.46 1.27 -3.45 | 0.01 0.00 0.01 | 0.00 0.00 | -1.38 -1.39", "Zr4 | 5.50 -2.44 -2.21 | 0.00 0.02 0.04 | 0.01 0.00 | 2.75 2.74", "O12 | 7.51 -0.76 -0.38 | 0.06 0.02 0.01 | 0.02 0.00 | -1.37 -1.38"]}, "curves_in_HSE06": {"columns": "x | Q in u½Å | the cell's energy in eV above its own minimum, of Ga_Hf–H_i(+1) | of Ga_Hf–H_i(0). Brackets mark a point that the curve leaves out, as one charge's electrons are changing their state there or before it, and a dash one that wasn't obtained.", "points": ["-1.28 | -4.77 | 2.637 | (7.941)", "-0.99 | -3.68 | 1.435 | 5.956", "-0.69 | -2.56 | 0.633 | 4.187", "-0.38 | -1.41 | 0.177 | 2.756", "0.00 | 0.00 | 0.000 | 1.454", "0.25 | 0.93 | 0.063 | 0.836", "0.50 | 1.86 | 0.232 | 0.387", "0.75 | 2.79 | 0.476 | 0.103", "1.00 | 3.72 | (0.658) | 0.000", "1.30 | 4.83 | (0.821) | 0.183", "1.52 | 5.68 | (1.271) | 0.651", "1.73 | 6.45 | (2.062) | 1.461", "1.92 | 7.15 | (3.257) | 2.674"]}, "host_crystal": {"primitive_cell_Å": ["0.0000 5.0511 0.0000", "-0.0077 0.0000 5.0781", "5.2654 0.0000 -0.0080"], "supercell_matrix": [[-2, 1, -1], [1, -2, -1], [-1, -2, 1]], "nearest_image_Å": 12.5, "means_over_directions_in_r²SCAN": {"optical_permittivity": 4.88, "static_permittivity": 23.6, "mean_longitudinal_optical_phonon_meV": 83}, "masses_of_one_band_and_valley_in_HSE06": {"electron": {"density_of_states": 1.8, "harmonic_mean": 1.8}, "hole": {"density_of_states": 2.5, "harmonic_mean": 1.7}}}, "notes_on_the_results": {"notes_with_values_in_HSE06_unless_they_name_another_method": ["The search for starts, in HSE06 or r²SCAN, met a state well under its own lowest Ga_Hf–H_i(+1), at this charge or another, in which the host had rearranged further or another defect had formed. That state wasn't taken as a start.", "In r²SCAN the level lies outside the gap, so one of the two charges would give up its carrier to a band.", "With no defect, this host traps two holes in HSE06 as an O–O bond, and this level is little deeper than that, if at all. "]}, "run_times": ["HSE06 relaxation and search for lower electronic states in our DFT code, 3 runs (145 atoms): 31 to 36 s each on one H100.", "HSE06 in our DFT code: both charges' relaxations, the points of both curves, and the searches for lower electronic states (145 atoms): 234 s on one H100.", "HSE06 relaxation of the perfect supercell, and band edges in the primitive cell, in our DFT code (144 atoms): 24 s on one H200.", "HSE06 electron–phonon couplings with the band edges in our DFT code (145 atoms): 105 s on one H100.", "DD-r²SCAN in our DFT code: both charges' relaxations, the points of both curves, and the searches for lower electronic states (145 atoms): 314 s on one H100.", "DD-r²SCAN relaxation of the perfect supercell, and band edges in the primitive cell, in our DFT code (144 atoms): 24 s on one H200.", "HISS in our DFT code: both charges' relaxations, the points of both curves, and the searches for lower electronic states (145 atoms): 339 s on one H100.", "HISS relaxation of the perfect supercell, and band edges in the primitive cell, in our DFT code (144 atoms): 34 s on one H200.", "r²SCAN in our DFT code: both charges' relaxations, the points of both curves, and the searches for lower electronic states (145 atoms): 1,071 s on 32 vCPUs (AMD EPYC 9755).", "r²SCAN relaxation of the perfect supercell, and band edges in the primitive cell, in our DFT code (144 atoms): 17 s on 32 vCPUs (AMD EPYC)."]}